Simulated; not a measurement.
{"formula": "BaVSeS2", "space_group": "Amm2", "property": "magnetocrystalline anisotropy and orbital moments", "method": {"name": "r²SCAN with spin–orbit coupling, in the projected form, by second variation, summed by tetrahedra, without the spins' canting", "program": "dft", "known_error": "On 20 ferromagnetic metals in our tests, given their measured structures and orders, it had the measured easy direction for 16 and the anisotropy constant within a factor of two for 10, but another order can reverse its sign. r²SCAN has no unique form for spins that can tilt. On 60 random magnets with small cells, in the DFT code but with smearing, older PAW data and coarser k-meshes, the spin–orbit part in its multicollinear form, which we trust less, differed from the projected form's by a median of 21%, and had the other sign for 6."}, "notes": ["These values belong to the calculated collinear order, which may well not be the real one, and another order would have others.", "The anisotropy is for 0 K, and includes the dipolar energy. We haven't tested the orbital moments against measurements.", "An element's sites are numbered as they come in the structure.", "The remaining notes are on the crystal's structure and ground state.", "Without a U, r²SCAN can turn an insulating sulfide or selenide with moments into a metal, as r²SCAN did GaV₄S₈ in our tests, though most such metals had no gap in HSE06 either.", "r²SCAN can give a metal moments that are too large, or that the real one lacks, and can choose the wrong order."], "structure": {"cell": {"a": 5.875, "b": 6.757, "c": 11.827}, "sites": [["Ba", "2a", 0, 0, 0], ["Ba", "2b", 0.5, 0, 0.3307], ["V", "4c", 0.2562, 0, 0.6569], ["Se", "4d", 0, 0.2453, 0.2523], ["S", "2a", 0, 0, 0.5066], ["S", "2b", 0.5, 0, 0.8187], ["S", "4e", 0.5, 0.2432, 0.5788]], "relaxed_in": "r²SCAN", "starting_structure": "a calculated one from the Materials Project"}, "values": {"anisotropy_constant_MJ_per_m3": 0.28, "anisotropy_energy_meV_per_magnetic_atom": 0.21, "easy_axis": "a", "hard_axis": "c", "direction_is_clear_of_the_k_point_error": true, "spin_magnetisation_T": 0.1, "orbital_moments_μB": {"spins along a": {"V": -0.037, "Se": 0.017, "S1": 0.005, "S2": 0.005, "S3": 0.003}, "spins along b": {"V": -0.018, "Se": 0.011, "S1": 0.001, "S2": 0.002, "S3": 0.002}}}, "ground_state": {"method": "r²SCAN", "program": "dft", "energy_above_hull_meV_per_atom": 54, "magnetic_order": "ferromagnetic"}, "notes_on_the_results": {"notes": ["Spin–orbit coupling is added to the collinear state by second variation. In r²SCAN the spin moments within atomic spheres are V 1.23, Se −0.13, S1 −0.10, S2 −0.11, S3 −0.09 μB.", "The easiest direction is a. Spins along b cost 0.208 meV per magnetic atom more, and along c, the hardest, 0.320. The barrier between the first two is K = 0.284 MJ/m³, to within about 0.092 from the k-points and how they are summed.", "In meV per magnetic atom, the energy along b less that along a is made of +0.062 from spin–orbit coupling in second variation with smearing, +0.135 from removing the smearing and +0.011 from the dipolar fields between the atoms (without a sample's shape). Half the change in each element's spin–orbit energy is Ba −0.007, V +0.114, Se −0.053, S +0.007. That splits what two elements cause together equally between them, and would add up to the first part if second order were exact. The shares leave out what removing the smearing adds, so they are at best a rough guide to which element causes the anisotropy.", "Orbital moments are means over a site's atoms, projected on orthogonalised (Löwdin) atomic orbitals, in second variation, and positive where parallel to the atom's spin.", "The anisotropy field 2|K|/M would be 7.0 T and the hardness 5.82, but no field, magnetic hardness or energy product is given as a value where μ₀M is under 0.2 T.", "The dipolar part is summed over the spin density of the run without spin–orbit coupling. It leaves out each atom's field on itself, taking an atom to be all the points that lie nearest to it. With touching spheres as the atoms, it would be +0.010 meV per magnetic atom, in place of +0.011.", "In its projected form, r²SCAN sees the spin density only along the direction that is being tested, so a tilt of the spins away from that direction has no exchange field. Symmetry lets the spins cant when they lie along some of these directions. The projected form leaves out the energy of that canting, which can exceed the whole anisotropy, and reverse its sign.", "By the DFT code's own check, the state without spin–orbit coupling may be unstable. No lower one was sought, and it could have another anisotropy.", "The finest k-mesh has 5,832 points. The directions' energies are summed on it by tetrahedra, which have no smearing but converge more slowly with the k-mesh. The density, the spin and orbital moments and the elements' shares have a Gaussian smearing of 0.1 eV. The PAW data and the cutoff, of 495 eV, are the defaults of the DFT code."]}, "run_times": {"this_property": ["r²SCAN single point (10 atoms, 216 k-points, spin-polarised): 38 s on 4 vCPUs (Intel Xeon).", "NumPy and SciPy, dipolar sum over the spin density: 6 s on 4 vCPUs (Intel Xeon).", "r²SCAN single point with force-theorem magnetic anisotropy, continued from the converged state, 2 runs (10 atoms, 216 k-points, spin-polarised): 5.7 min (1,728-point k-mesh for the non-self-consistent bands) and 12 min (5,832-point k-mesh for the non-self-consistent bands) on 4 vCPUs (Intel Xeon).", "Together these used 74 vCPU-minutes."]}}